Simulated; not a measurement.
{"formula": "Zn3Te2Se", "space_group": "Cc", "property": "band gap", "method": {"name": "HSE06, without phonons or spin–orbit coupling, but for the values that name the coupling", "program": "dft", "known_error": "In our tests on 150 semiconductors to which it gave 1 to 4 eV, HSE06 missed the measured gap by 0.3 eV on average, and was up to about 1 eV too narrow in ionic ones."}, "notes": ["The change that spin–orbit coupling makes to the gap is from HSE06 made self-consistent with it.", "In our tests on 16 gaps under 4 eV, HSE06 with the coupling was 0.2 eV narrower than measured on average, and it can be 1 eV narrower in an ionic crystal."], "values": {"band_gap_eV": 2.23, "gap_type": "direct", "valence_top_at": "Γ", "conduction_bottom_at": "Γ", "least_direct_gap_eV": 2.23, "band_gap_with_spin_orbit_eV": 1.99, "least_direct_gap_with_spin_orbit_eV": 1.99}, "structure": {"cell": {"a": 7.269, "b": 12.589, "c": 7.265, "beta": 109.43}, "sites": [["Zn", "4a", 0, 0.0751, 0], ["Zn", "4a", 0.0044, 0.2396, 0.5187], ["Zn", "4a", 0.0268, 0.4165, 0.0199], ["Te", "4a", 0.3847, 0.0846, 0.1374], ["Te", "4a", 0.3854, 0.253, 0.6371], ["Se", "4a", 0.3853, 0.42, 0.1382]], "relaxed_in": "r²SCAN+rVV10", "starting_structure": "a calculated one from the Alexandria database"}, "ground_state": {"method": "r²SCAN+rVV10", "program": "dft", "energy_above_hull_meV_per_atom": 13, "band_gap_eV": 1.72, "band_gap_with_spin_orbit_eV": 1.51, "magnetic_order": "none"}, "run_times": {"this_property": ["HSE06 single point with band energies (12 atoms, 36 k-points, bands at 2 k-points): 41 s on 16 vCPUs (AMD EPYC).", "HSE06 single point (12 atoms, 18 k-points): 14 s on 16 vCPUs (AMD EPYC).", "HSE06+SOC single point (12 atoms, 18 k-points): 2.8 min on 16 vCPUs (AMD EPYC).", "Together these used 60 vCPU-minutes."]}}